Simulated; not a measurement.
{"material": "P-3m1 PtSe₂(0001) on Fd-3m PrMg₂(111)", "family": "joints between two conductors", "design": {"substrate": "PrMg2", "film": "PtSe2", "fit": 1}, "method": "One abrupt interface between two stoichiometric slabs in vacuum, at 0 K, with the film strained to the substrate. Indices are on the axes of each space group's standard setting. Each crystal was relaxed beforehand in r²SCAN+rVV10 in VASP. The learned potential PET-MAD ranked its faces and endings, and with D3 chose the arrangement, and but for magnetic metals and some other magnets set the film's thinning and inner displacements and each slab's far face, which DFT holds as they are. r²SCAN+rVV10 in our DFT code (PAW, 480 eV, dipole correction) relaxed up to 6 Å on each side of the interface, and the same atoms of each slab alone, for up to three pairs of endings. The values are those of the pair with the highest work of separation less the cost of its two cuts, which is the potential's less what the bare slabs gain in DFT.", "check_against_measurements": {"summary": "The works were compared with published values for 30 pairs. The 6 pairs of solid elements, whose values rest on estimated surface energies, were 0.27 J/m² off (root mean square), but the 24 of a metal on a carbide, nitride or boride, mostly measured as liquid drops and then raised by 28% (the median by which the solid metals' calculated surface energies exceed their liquids' measured surface tensions), were 1.3 J/m² too high on average, and their differences hardly beat predicting none (1.15 against 1.26 J/m²). The work functions of 41 faces, nearly all of elements, were 0.31 eV off, and 0.11 eV too low on average. Works between other compounds, and the distance, are unchecked. About a fifth of the library was added after this comparison: most of its magnets, ordered alloys and semimetals, every crystal of over 24 atoms, and those with Pr, Nd or a noble gas.", "properties": {"work of separation": {"bar": "missed, with an error in a change of 1.18 J/m², against a bar of 0.45 and 1.44 for predicting no change", "least_change_taken_as_resolved": "1.45 J/m²"}, "contact potential": {"bar": "missed, with an error in a change of 0.41 eV, against a bar of 0.30 and 0.82 for predicting no change", "least_change_taken_as_resolved": "0.45 eV"}}}, "warnings": ["The 4f electrons of Pr are held in the core, as for a trivalent atom, by pslibrary's PAW files with an added f projector that was set by agreement with VASP.", "Nothing tests how far the two crystals would react in time, or whether this interface could be grown. Other faces, endings or oxygen contents can give very different values."], "caution": "Some of these results are doubtful; see the notes after them.", "substrate": {"formula": "PrMg2", "space_group": "Fd-3m", "lattice_lengths_A": [8.689, 8.689, 8.689], "face": "(111)", "cells_in_the_ending": 1, "outer_planes_before_relaxing": "Pr, Mg at 0.6 Å, Pr at 1.3 Å", "on_the_relaxed_bare_face": "each element's outermost atom lies at a depth of 0.0 Å for Pr and 0.3 Å for Mg", "bare_work_function_eV": 3.24}, "film": {"formula": "PtSe2", "space_group": "P-3m1", "lattice_lengths_A": [3.73, 3.73, 5.346], "face": "(0001)", "cells_in_the_ending": 1, "outer_planes_before_relaxing": "Se, Pt at 1.3 Å, Se at 2.6 Å", "on_the_relaxed_bare_face": "each element's outermost atom lies at a depth of 0.0 Å for Se and 1.4 Å for Pt", "note": "The lattice lengths are the unstrained crystal's, and the bare levels the strained film's.", "bare_work_function_eV": 5.0}, "fit": "3 cells of PtSe₂(0001) on 1 of PrMg₂(111), with [01-10] along [10-1], in 32.7 Å² and 45 atoms; the film is strained by −4.9% and −4.9% in the plane and +7.6% along its normal", "values": {"work_of_separation_J_per_m2": 1.98, "shortest_distance_across_A": 2.52, "contact_potential_eV": 1.76}, "standard_errors": {"contact_potential_eV": 0.34}, "definitions": {"work_of_separation_J_per_m2": "The energy to part the interface into two relaxed slabs, with the film still strained.", "shortest_distance_across_A": "The shortest distance between an atom of the substrate and one of the film.", "contact_potential_eV": "The film's work function less the substrate's, on the bare faces that join.", "standard_errors": "Rough allowances for tied endings, a field in a slab, charge in r²SCAN's bands or a semimetal's gap on the k-mesh. They aren't statistical, and leave out the method's own error."}, "search": ["the learned potential PET-MAD, with D3's dispersion, relaxed 32 placings of 2 pairs of endings, and has a work of separation of 2.01 J/m² for this one", "PrMg₂ ends, before relaxing and in one cell of its face, in Pr, Mg at 0.6 Å, Pr at 1.3 Å", "PtSe₂ ends, before relaxing and in one cell of its face, in Se, Pt at 1.3 Å, Se at 2.6 Å", "the potential has no spin, and was given La in place of Pr"], "other_endings": ["in the same DFT with PrMg₂ ending in Mg₃, Pr at 1.9 Å, Mg at 2.5 Å, which ranks 0.46 J/m² behind: contact potential +1.14 eV and work of separation 1.51 J/m², with a bare work function of 3.86 eV for PrMg₂ and Se–Mg nearest across (its joined cell's furthest atom, of Se, moved 1.80 Å; less sure, for a rearranged joined cell and the start of a reaction or of mixing)"], "bonding": "shortest distance across 2.52 Å (Se–Mg, the film's atom first); contacts within 1.17 times their covalent radii and 0.7 Å of both atoms' shortest: Se–Mg 3.1 per nm² at 2.52 Å, Se–Pr 15.3 per nm² at 2.84–3.17 Å", "structure": {"cell_A": [[6.144, 0.0, 0.0], [-3.072, 5.321, 0.0], [0.0, 0.0, 43.2]], "symbols": "Mg Mg Mg Pr Mg Pr Mg Mg Mg Pr Mg Pr Mg Mg Mg Pr Mg Pr Se Pt Se Se Pt Se Se Pt Se Se Pt Se Se Pt Se Se Pt Se Se Pt Se Se Pt Se Se Pt Se", "substrate_atoms": 18, "positions_from_the_learned_potential_A": [[4.59, 0.88, 6.74], [1.53, 0.89, 6.74], [3.06, 3.53, 6.75], [-0.01, 3.54, 8.55], [3.07, 1.77, 9.21], [6.14, 0.0, 9.76], [1.54, 2.66, 11.7], [4.61, 2.66, 11.7], [3.07, 0.0, 11.7], [-0.0, 0.0, 13.58], [-0.0, 3.55, 14.21], [3.05, 1.76, 14.91], [-1.54, 4.43, 16.67], [1.51, 4.43, 16.69], [-0.02, 1.78, 16.68], [3.07, 1.77, 18.12], [0.0, 0.15, 19.2], [0.03, 3.51, 20.28], [-2.84, 5.28, 36.46], [-0.79, 5.28, 35.03], [-1.82, 3.51, 33.63], [-2.85, 5.28, 30.75], [-0.8, 5.28, 29.33], [-1.82, 3.51, 27.91], [3.06, 4.82, 24.87], [-1.12, 5.07, 23.47], [3.27, 3.31, 20.56], [3.3, 1.73, 36.46], [-0.79, 1.73, 35.03], [1.26, 5.28, 33.63], [3.3, 1.74, 30.75], [-0.8, 1.74, 29.33], [1.25, 5.28, 27.91], [3.06, 2.05, 24.89], [5.03, 1.79, 23.51], [3.96, 0.12, 22.1], [0.23, 3.51, 36.46], [2.28, 3.51, 35.03], [1.26, 1.73, 33.63], [0.23, 3.51, 30.75], [2.27, 3.51, 29.33], [1.25, 1.74, 27.91], [0.02, 3.45, 24.82], [1.94, 3.43, 23.2], [0.84, 1.44, 22.07]], "relaxed_positions_A": [[4.59, 0.88, 6.74], [1.53, 0.89, 6.74], [3.06, 3.53, 6.75], [-0.01, 3.54, 8.55], [3.07, 1.77, 9.21], [6.14, 0.0, 9.76], [1.54, 2.66, 11.7], [4.61, 2.66, 11.7], [3.07, 0.0, 11.7], [0.0, 0.0, 13.58], [0.0, 3.55, 14.21], [3.09, 1.78, 14.77], [-1.52, 4.39, 16.7], [1.54, 4.38, 16.71], [0.01, 1.75, 16.72], [3.08, 1.7, 18.29], [0.01, 0.15, 19.29], [0.04, 3.56, 20.12], [-3.95, 5.48, 36.83], [-1.9, 5.48, 35.4], [-2.93, 3.7, 33.99], [-3.96, 5.48, 31.11], [-1.91, 5.48, 29.7], [-2.93, 3.7, 28.28], [2.0, 5.1, 25.11], [-2.17, 5.2, 23.73], [3.06, 3.33, 20.62], [2.19, 1.93, 36.83], [-1.9, 1.93, 35.4], [0.14, 5.48, 33.99], [2.19, 1.93, 31.11], [-1.91, 1.93, 29.7], [0.14, 5.48, 28.28], [2.02, 1.98, 25.15], [3.96, 1.85, 23.73], [2.94, 0.09, 22.33], [-0.88, 3.7, 36.83], [1.17, 3.7, 35.4], [0.14, 1.93, 33.99], [-0.89, 3.71, 31.11], [1.16, 3.71, 29.7], [0.14, 1.93, 28.28], [-1.14, 3.52, 25.09], [0.95, 3.52, 23.61], [-0.14, 1.63, 22.32]], "largest_force_eV_per_A": 0.069}, "notes_on_the_results": {"warnings": ["PtSe₂ has few states at its Fermi level, which its faces, strain or doping can therefore move, and it's calculated without spin–orbit coupling. On this k-mesh its slab shows a gap of 0.68 eV, within which that level is unsure, and the standard errors allow half of it.", "The joined cell has rearranged, moving an atom of Se in PtSe₂ by 1.9 Å, and another search could end elsewhere.", "The crystals have begun to react or mix, and the values include that. These atoms have lost at least half of their shortest bonds to their own crystal, and are bonded to the other: 1 Se of PtSe₂ (from Pt to Mg).", "The calculated cell of PtSe₂ differs in shape from its measured one by over 5%, so the fit and the strains may not be the real crystal's."]}, "run_times": ["structure search with the learned potential PET-MAD and D3 (45 atoms): 98 s on 16 vCPUs (AMD EPYC).", "r²SCAN+rVV10 relaxation of a slab in our DFT code, 5 runs (18 to 45 atoms): 24 to 609 s each on 16 vCPUs (AMD EPYC, Intel Xeon).", "r²SCAN+rVV10 single point of a slab in our DFT code, 5 runs (18 to 45 atoms): 51 to 308 s each on 16 vCPUs (AMD EPYC)."]}